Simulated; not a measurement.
{"formula": "SrCu(HF2)F4", "space_group": "P-1", "property": "relaxed structure and formation energy", "method": {"name": "r²SCAN", "program": "dft", "known_error": "On oxides and halides in our tests, it missed measured formation enthalpies by 0.07 eV per atom and volumes by 1% on average. Its competing phases and elements may have used any of our builds. Put on one zero, their energies agreed within 0.13 meV per atom in nine of ten, but about one magnetic run in fifty ended in another state."}, "notes": ["A learned potential took the relaxation's first steps, and DFT finished it. No distortion of lower symmetry was looked for, except any that an order of spins or orbitals brings, so the crystal may be unstable against one.", "The hull is built from a list of measured and predicted phases of these elements, in the same method. Most of those were relaxed by a learned potential and then loosely by DFT, which in a few left the potential's cell as it was.", "In our tests the cohesive energies of 22 transition metals missed by 0.4 eV per atom on average, and a compound carries its elements' errors in proportion.", "A label such as F1 counts that element's sites, in the structure's order.", "The formation energy is relative to fcc Sr (ferromagnetic in r²SCAN, unlike the real metal; the moments lower that metal by about 8 meV per Sr atom), fcc Cu, H₂ molecules and F₂ molecules.", "Our list of phases has no other structure of this formula, so none was compared.", "In our tests on oxides and fluorides of Cu or Ag that is beyond divalent, the gap in r²SCAN was typically 45 to 65% narrower than HSE06's, which may itself be too wide."], "structure": {"cell": {"a": 4.344, "b": 4.887, "c": 5.69, "alpha": 96.74, "beta": 112.47, "gamma": 89.71}, "sites": [["Sr", "1a", 0, 0, 0], ["Cu", "1g", 0, 0.5, 0.5], ["H", "1e", 0.5, 0.5, 0], ["F", "2i", 0.1184, 0.6111, 0.2634], ["F", "2i", 0.1951, 0.1914, 0.4686], ["F", "2i", 0.4595, 0.7137, 0.9321]], "relaxed_in": "r²SCAN", "before_relaxation": {"source": "a calculated one from the Alexandria database", "space_group": "P-1", "cell": {"a": 4.372, "b": 5.004, "c": 5.833, "alpha": 95.98, "beta": 111.29, "gamma": 90.04}, "sites": [["Sr", "1a", 0, 0, 0], ["Cu", "1g", 0, 0.5, 0.5], ["H", "1e", 0.5, 0.5, 0], ["F", "2i", 0.122, 0.6233, 0.2686], ["F", "2i", 0.1844, 0.1927, 0.4527], ["F", "2i", 0.464, 0.7157, 0.9423]]}}, "values": {"formation_energy_eV_per_atom": -2.497, "energy_above_hull_meV_per_atom": 39, "cohesive_energy_eV_per_atom": 3.98, "band_gap_eV": 1.85, "gap_is_direct": false, "least_direct_gap_eV": 1.91, "density_g_per_cm3": 3.99, "volume_Å3_per_atom": 12.31, "magnetic_order": "none", "dimensions_of_bonding": 3, "is_polar": false, "nearest_neighbours_Å": {"H–F": 1.15, "Cu–F": 1.75, "Sr–F": 2.49}, "neighbours": {"Sr": "8 F at 2.49 to 2.61 Å [SrF₈ cube; 2 more F at 3.13 Å]", "Cu": "4 F at 1.75 Å [CuF₄ square]", "H": "2 F at 1.15 Å (180° apart)", "F1": "1 Cu at 1.75 Å and 1 Sr at 2.49 Å", "F2": "1 Cu at 1.75 Å and 1 Sr at 2.53 Å", "F3": "1 H at 1.15 Å and 2 Sr at 2.55 and 2.61 Å (Sr–F–Sr 114°)"}, "shortest_distances_of_other_pairs_Å": {"Sr–Cu": 3.53}, "lowest_mixture_of_other_formulas": [{"formula": "CuF3", "space_group": "R-3c", "share_of_atoms": 0.444, "formation_energy_eV_per_atom": -1.662, "structure_is_from": "our own calculations"}, {"formula": "Sr(HF2)2", "space_group": "Fddd", "share_of_atoms": 0.389, "formation_energy_eV_per_atom": -2.805, "structure_is_by_analogy": true}, {"formula": "SrF2", "space_group": "Fm-3m", "share_of_atoms": 0.167, "formation_energy_eV_per_atom": -4.24, "structure_is_from": "the Materials Project"}], "energy_above_that_mixture_meV_per_atom": 39}, "notes_on_the_results": {"notes": ["Through its 8 F, Sr shares edges with 2 Sr, and corners with 4 Cu. Through its 4 F, Cu shares corners with 4 Sr.", "No moments survive from a start with parallel spins.", "The band gap is indirect, from the zone-boundary point k = (0, 0.5, −0.5) to a point near k = (0.31, 0.3, 0.19). The least direct gap lies at the zone-boundary point k = (0.5, 0.5, −0.5). Here k is in the reciprocal axes of the conventional cell."]}, "run_times": {"relaxation_and_ground_state": ["The learned potential PET-MAD, first guess at the structure, which DFT may not use (9 atoms): 16 s on 4 vCPUs (AMD EPYC).", "r²SCAN single point (9 atoms, 96 k-points, spin-polarised): 20 s on 4 vCPUs (Intel Xeon).", "r²SCAN single point (9 atoms, 336 k-points): 7 s on 16 vCPUs (Intel Xeon).", "r²SCAN relaxation (9 atoms, 96 k-points, 7 steps): 13 s on 16 vCPUs (Intel Xeon).", "r²SCAN single point with band energies (9 atoms, 96 k-points, bands at 330 k-points): 9 s on 16 vCPUs (Intel Xeon).", "r²SCAN single point with band energies, 2 runs (9 atoms, 96 k-points): 16 s (bands at 30 k-points) and 21 s (bands at 76 k-points) on 4 vCPUs (Intel Xeon).", "Together these used 13 vCPU-minutes."]}}